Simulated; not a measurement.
{"formula": "BP", "space_group": "P6_3mc", "property": "lattice thermal conductivity", "of": {"temperature_K": 600}, "method": {"name": "the phonons' Boltzmann equation with three-phonon, four-phonon and isotope scattering, and wave-like tunnelling between branches, on forces from r²SCAN", "program": "The DFT code, phono3py 4.13 and FourPhonon 1.3, with our own scripts for the force constants", "known_error": "In our test of r²SCAN near 300 K on 44 crystals that are bonded in three dimensions, it lay typically 13% above single crystals' measured values and 50% above polycrystals', and one in ten was off by a factor of 2."}, "notes": ["The conductivity is a mean over directions, for the perfect lattice as it is at 0 K, whether or not that survives to this temperature.", "The force constants were fitted to the forces in 108 randomly displaced supercells, with Born charges found by perturbation theory with r²SCAN.", "The strongest bonds set the cubic forces' share, which says little of a loosely held atom.", "The carriers' medians are weighted by the heat that each mode carries, and that of the free path needn't be the product of the other two. These medians follow whichever modes still carry the heat, so more scattering can raise them.", "Branches are counted from the lowest at each wavevector.", "The phonons' mesh has 3,971 wavevectors, and a listed mode's share of the heat is that of all its equivalent wavevectors together. The modes nearest Γ also stand for the longer waves that the mesh misses, so their shares, and those of the lowest frequencies, depend on the mesh.", "The grains' walls are taken to scatter every phonon. The values by axis within one grain have the bulk crystal's tunnelling.", "Wavevectors q are in the reciprocal axes of the conventional cell.", "The remaining notes are on the crystal's structure and ground state.", "A real form can lie above another if it is made at high pressure or temperature. DFT can also misrank two forms, as r²SCAN puts rutile above anatase, and hcp Co above bcc.", "The gap in r²SCAN is typically 20 to 30% too narrow, by our tests."], "structure": {"cell": {"a": 3.191, "c": 5.295}, "sites": [["B", "2b", "1/3", "2/3", 0], ["P", "2b", "1/3", "2/3", 0.3742]], "relaxed_in": "r²SCAN", "starting_structure": "a calculated one from the Materials Project"}, "values": {"conductivity_W_per_m_K": 160, "conductivity_by_axis_W_per_m_K": {"a": 170, "b": 170, "c": 140}, "isotopically_pure_conductivity_W_per_m_K": 160, "conductivity_in_100_nm_grains_W_per_m_K": 62, "conductivity_by_axis_within_one_100_nm_grain_W_per_m_K": {"a": 66, "b": 66, "c": 54}, "frequency_below_which_heat_is_carried_in_100_nm_grains_cm-1": {"50%": 266, "90%": 391}, "percent_of_heat_by_the_lowest_three_branches_in_100_nm_grains": 68, "lattice_thermal_diffusivity_mm2_per_s": 52, "isochoric_heat_capacity_MJ_per_m3_K": 3.03, "heat_carriers": {"median_free_path_nm": 210, "median_speed_km_per_s": 6.6, "median_lifetime_ps": 35, "percent_of_heat_capacity_that_carries_half_the_heat": 2.1}, "frequency_below_which_heat_is_carried_cm-1": {"50%": 188, "90%": 353}, "percent_of_heat_by_frequency_cm-1": {"0 to 100": 15, "100 to 150": 18, "150 to 200": 24, "200 to 250": 14, "250 to 300": 11, "300 to 350": 9, "350 to 400": 6, "over 400": 4}, "percent_of_heat_by_branch": {"1": 30, "2": 25, "3": 27, "4": 9, "5": 7, "6": 2, "7 to 12": 1}, "modes_that_carry_the_most_heat": [{"branch": 3, "at": "q = (1/19, 0, 1/11)", "equivalent_wavevectors": 12, "frequency_cm-1": 96, "speed_km_per_s": 11, "lifetime_ps": 120, "percent_of_heat": 3.9}, {"branch": 3, "at": "q = (1/19, 1/19, 1/11)", "equivalent_wavevectors": 12, "frequency_cm-1": 140, "speed_km_per_s": 11, "lifetime_ps": 87, "percent_of_heat": 2.2}, {"branch": 3, "at": "q = (1/19, 0, 0)", "equivalent_wavevectors": 6, "frequency_cm-1": 76, "speed_km_per_s": 12, "lifetime_ps": 81, "percent_of_heat": 1.8}, {"branch": 3, "at": "q = (2/19, 0, 1/11)", "equivalent_wavevectors": 12, "frequency_cm-1": 160, "speed_km_per_s": 11, "lifetime_ps": 62, "percent_of_heat": 1.5}, {"branch": 3, "at": "q = (2/19, 1/19, 1/11)", "equivalent_wavevectors": 24, "frequency_cm-1": 200, "speed_km_per_s": 10, "lifetime_ps": 37, "percent_of_heat": 1.4}, {"branch": 1, "at": "q = (2/19, 1/19, 1/11)", "equivalent_wavevectors": 24, "frequency_cm-1": 126, "speed_km_per_s": 6.7, "lifetime_ps": 71, "percent_of_heat": 1.3}, {"branch": 2, "at": "q = (2/19, 1/19, 1/11)", "equivalent_wavevectors": 24, "frequency_cm-1": 132, "speed_km_per_s": 7.0, "lifetime_ps": 60, "percent_of_heat": 1.2}, {"branch": 3, "at": "q = (1/19, 1/19, 2/11)", "equivalent_wavevectors": 12, "frequency_cm-1": 174, "speed_km_per_s": 10, "lifetime_ps": 56, "percent_of_heat": 1.1}], "heat_capacity_weighted_anharmonic_linewidth_percent_of_frequency": 0.41, "cubic_forces_at_classical_thermal_displacements_percent_of_harmonic": 14, "four_phonon_percent_of_heat_carrying_phonons_scattering": 5, "tunnelling_percent_of_conductivity": 0}, "ground_state": {"method": "r²SCAN", "program": "dft", "energy_above_hull_meV_per_atom": 14, "magnetic_order": "none"}, "notes_on_the_results": {"notes": ["The conductivity would be 6% higher without four-phonon scattering, and 3% lower in the relaxation-time approximation.", "Our own correction for the longest sound waves, which phono3py's mesh samples poorly, gives 5% of the conductivity.", "By the fitted force constants, the lowest optical mode at Γ is 223 cm⁻¹, moving the atoms mostly perpendicular to c, with 77% of its kinetic energy on P and 23% on B; and the lowest mode of the waves that double the cell, at A, is 174 cm⁻¹, moving the atoms mostly perpendicular to c, with 76% of its kinetic energy on P and 24% on B.", "A separate calculation of its harmonic spectrum, by frozen waves, found no imaginary mode at its own wavevectors.", "The remaining notes are on the crystal's structure and ground state.", "The crystal lies 14 meV per atom above another structure of this formula, a measured one (COD 9008835) in space group F-43m."]}, "run_times": {"this_property": ["Drawing of randomly displaced supercells: 1 s on 4 vCPUs (Intel Xeon).", "r²SCAN single point, 108 runs: from 4 s (20 atoms, 18 k-points) to 12 s (32 atoms, 18 k-points) on 4 vCPUs (AMD EPYC), summing to 13 min.", "r²SCAN single point, 4 runs (32 atoms): from 6 s (45 k-points) to 7 s (48 k-points) on 16 vCPUs (AMD EPYC), summing to 27 s.", "r²SCAN DFPT permittivity and Born charges with their ground state (4 atoms, 405 k-points, further k-points of its own for the field's response): 6 s on 4 vCPUs (AMD EPYC 9R45).", "phono3py and FourPhonon, phonon Boltzmann transport with three-phonon scattering and randomly sampled four-phonon processes, after a fit of force constants to given forces (4 atoms, 3,971 three-phonon q-points): 2.8 min on 16 vCPUs (AMD EPYC).", "Together these used 1.8 vCPU-hours."]}}